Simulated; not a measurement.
{"material": "amorphous SiO₂/largely crystalline HfO₂ with an oxide layer of 75% Y and 25% Sr", "family": "dipole layers between amorphous silica and largely crystalline hafnia", "design": {"dopant": "Sr", "codopant": "Y", "share": 75}, "added_cations_1e14_per_cm2": {"Sr": 1.81, "Y": 5.44}, "method": "Learned potentials made this structure. NEP89 quenched the two films, and PET-MAD relaxed them, and then, with every mass set to 25 u, melted the middle of the stack at 5000 K, held it at 3200 K for 4.5 ps, cooled it to 1400 K in 9 ps and then to 100 K, and relaxed it. r²SCAN at 500 eV (PAW, Γ point, dipole correction) then relaxed it for up to 12 steps, towards 0.12 eV/Å. Atoms tagged 0 stayed where the potentials put them, and those tagged 2 moved as one body. The undoped stacks' and crystalline oxides' values were calculated beforehand in the DFT code, with the same PAW files. A threshold shift is the vacuum step of a blank, which is the same stack with a layer of HfO₂, less this stack's.", "check_against_measurements": "This method missed its check: for six elements, differences between mean shifts were 0.32 V off, where 0.25 was allowed and predicting no change gives 0.44. That supports a large change's direction, and not its size. The other quantities are unchecked. Measured with Sr alone, in other stacks: the most negative of five caps of unknown dose (Kirsch et al., Applied Physics Letters, 2008), whose shifts were 0.25 to 0.6 V in size (Sivasubramani et al., VLSI Symposium 2007). Measured with Y alone, in other stacks: −0.14 V for 0.1 nm of its oxide, and −0.22 V for 0.7 nm (Zheng et al., IEEE Transactions on Electron Devices, 2022).", "limits": "There is no silicon channel, gate metal or fixed charge, and the layer was put at the interface by hand. The potentials have no explicit long-range electrostatics. PET-MAD's energies favour large dipoles more than r²SCAN's do, so it probably exaggerates differences between layers. The slab's free faces can set its gap. The melt's height is fixed by an assumed volume for each oxide, which the added thickness mostly repeats.", "note": "This is one small glass. Its step scatters from glass to glass by 0.6 to 1.2 V, depending on the layer, so only the mean of many is a prediction. A state's shares are as the DFT code divides it among the atoms, and another division would give other shares.", "zero_of_the_shifts": "The blank only adds HfO₂ to HfO₂, which should shift nothing, yet its vacuum step lies 0.26 ± 0.05 V from that of the stack with no layer, for an unknown cause. So the zero of these shifts is unsure by about that much, and those from the blank were mostly more negative than the measured ones.", "threshold_shift_of_all_cells_V": {"mean": -0.587, "standard_error": 0.08, "cells": 128, "mean_from_the_stack_with_no_layer": -0.322}, "r2SCAN": {"vacuum_step_hafnia_less_silica_eV": -0.302, "slab_gap_eV": 4.396, "highest_filled_state_shares": {"O": 0.95, "Si": 0.0, "Hf": 0.04, "Y": 0.0, "Sr": 0.0}, "lowest_empty_state_shares": {"O": 0.51, "Si": 0.06, "Hf": 0.39, "Y": 0.03, "Sr": 0.02}, "threshold_shift_V": -1.198, "largest_force_left_eV_per_angstrom": 0.108, "dopants": {"Sr": {"effective_coordination_number": 4.67, "oxygen_bond_angstrom": 2.508, "share_of_its_oxygens_on_Si": 0.5, "share_of_its_oxygens_on_Hf": 0.5}, "Y": {"effective_coordination_number": 5.78, "oxygen_bond_angstrom": 2.272, "share_of_its_oxygens_on_Si": 0.44, "share_of_its_oxygens_on_Hf": 0.7}}, "Si_O_Si_bridges": 41, "oxygens_on_one_Si": 14, "O_O_bonds": 0}, "structure_from_the_learned_potentials": {"cell_angstrom": [10.5, 10.5, 29.0], "elements": "O Si O O O O Si O O O Si O O O Si O O Si O Si O Si O O O Si O Si Si O Si Si O O O O Si O O O O O Si O O O O O Si Si Si Si O O O O O O O O Si O O Si Si Si O O Si O Si O O Hf O Hf Hf Hf Hf O Hf O Hf Hf O O Hf O Hf O Hf O Hf O O Hf O O O Hf O Hf O O O O O O O O O O Hf O O O O O O O O O O O Hf Hf Hf O Hf O O Hf O O O O Hf O Hf O Hf O O O Y O O O O O Y Sr Y O Y Y O Y Sr O O O O", "tags": "0101000010011010010001010111010000100011110111101101010110111110100100111122112212211212121122221111122122211221212221111222122111121211122221211111111111111111111", "positions_angstrom": [[2.121, 7.28, 5.178], [6.487, 8.587, 9.91], [10.264, 1.556, 7.913], [6.467, 0.545, 15.102], [2.691, 8.242, 7.668], [8.355, 8.876, 6.733], [4.831, 10.38, 6.062], [0.05, 10.174, 5.953], [7.354, 9.873, 10.564], [6.27, 8.581, 8.301], [0.687, 0.964, 6.69], [2.099, 7.179, 12.367], [1.575, 2.606, 9.853], [10.127, 7.461, 5.55], [0.668, 2.9, 13.058], [0.096, 8.623, 7.965], [5.405, 4.219, 6.328], [4.56, 5.268, 9.997], [1.073, 3.748, 7.518], [0.381, 2.865, 8.673], [3.674, 9.359, 5.484], [9.766, 4.405, 10.905], [3.021, 3.514, 5.655], [9.344, 8.666, 12.65], [0.8, 4.905, 5.194], [7.239, 6.112, 11.243], [8.043, 2.587, 15.168], [7.924, 1.023, 14.566], [0.868, 6.426, 5.762], [5.682, 5.583, 11.147], [1.425, 3.586, 5.943], [3.498, 0.993, 8.285], [4.831, 1.484, 5.588], [4.603, 10.494, 7.654], [5.474, 0.586, 11.838], [6.742, 6.724, 6.571], [9.913, 8.779, 6.503], [4.023, 2.496, 7.887], [3.492, 0.532, 9.823], [3.916, 3.804, 10.295], [3.347, 1.899, 11.893], [7.623, 6.591, 12.733], [6.857, 8.356, 6.815], [3.213, 6.147, 10.261], [0.833, 1.318, 12.994], [9.734, 3.588, 9.498], [7.456, 7.299, 10.18], [1.055, 6.288, 7.381], [1.766, 6.515, 10.96], [8.054, 8.052, 13.29], [1.317, 7.613, 8.271], [5.191, 5.868, 15.388], [0.813, 2.128, 5.54], [9.892, 3.462, 12.213], [2.126, 0.716, 7.432], [3.112, 9.868, 12.231], [1.914, 3.77, 12.32], [6.137, 9.443, 5.819], [7.911, 0.845, 12.916], [1.28, 7.671, 9.888], [3.919, 0.482, 11.405], [0.511, 5.468, 10.852], [3.959, 1.44, 16.454], [5.452, 5.758, 6.942], [6.902, 10.378, 12.054], [3.242, 7.932, 6.15], [4.287, 6.706, 6.335], [5.121, 8.455, 10.731], [4.372, 2.923, 6.344], [5.309, 5.519, 8.548], [2.667, 3.065, 11.03], [8.267, 4.95, 10.894], [7.454, 7.308, 19.514], [9.329, 8.264, 19.694], [2.473, 3.426, 21.8], [4.223, 4.84, 22.286], [2.256, 7.644, 15.97], [9.414, 3.24, 19.687], [4.223, 10.087, 22.3], [5.977, 5.952, 22.006], [5.627, 8.303, 19.741], [9.472, 3.422, 21.804], [0.723, 4.837, 22.286], [2.371, 8.462, 19.689], [6.104, 1.334, 18.144], [2.473, 0.7, 22.004], [4.219, 0.414, 18.193], [4.222, 8.713, 23.772], [9.864, 2.608, 16.233], [7.719, 3.464, 23.759], [9.342, 8.86, 16.309], [3.67, 8.82, 15.001], [9.474, 2.171, 23.388], [2.472, 8.674, 21.816], [4.22, 3.468, 23.757], [0.724, 10.085, 22.3], [0.654, 4.592, 20.104], [2.39, 10.058, 18.189], [3.68, 6.153, 15.932], [0.712, 0.603, 18.509], [5.167, 9.118, 17.877], [7.725, 4.838, 22.29], [0.723, 6.272, 23.817], [7.746, 9.765, 20.15], [4.224, 1.029, 23.817], [5.97, 3.427, 21.802], [5.971, 8.675, 21.817], [9.323, 1.72, 18.068], [9.717, 9.719, 18.253], [0.724, 1.027, 23.818], [0.726, 3.466, 23.757], [1.147, 5.954, 15.909], [2.473, 7.418, 23.396], [4.298, 4.434, 20.185], [7.729, 6.271, 23.82], [9.473, 0.694, 22.009], [5.975, 0.7, 22.006], [0.776, 9.876, 20.218], [7.869, 4.591, 20.042], [4.04, 7.276, 19.905], [0.859, 2.143, 19.702], [9.474, 5.95, 22.002], [9.471, 8.671, 21.815], [4.223, 6.273, 23.816], [5.899, 3.071, 19.652], [7.722, 10.085, 22.302], [5.974, 2.175, 23.387], [5.366, 6.864, 14.138], [2.548, 3.487, 19.699], [7.728, 2.046, 19.98], [9.53, 4.181, 17.651], [2.474, 2.176, 23.386], [4.246, 9.884, 20.159], [2.472, 5.952, 22.001], [9.379, 7.225, 17.67], [3.994, 2.055, 19.407], [7.833, 0.431, 18.569], [7.724, 1.026, 23.822], [9.475, 7.418, 23.396], [0.723, 8.713, 23.772], [5.975, 7.421, 23.397], [0.586, 7.334, 19.87], [7.718, 8.712, 23.773], [6.244, 3.924, 17.904], [4.186, 7.957, 12.647], [6.682, 9.038, 13.018], [0.614, 3.345, 14.662], [6.249, 6.456, 16.487], [8.087, 8.069, 14.927], [7.564, 9.557, 17.087], [5.849, 2.522, 16.167], [0.614, 9.712, 11.685], [2.534, 4.308, 15.766], [1.006, 1.61, 16.715], [5.935, 8.787, 15.728], [0.688, 5.851, 18.164], [2.258, 4.214, 17.862], [7.622, 5.679, 18.023], [2.258, 0.396, 14.874], [0.75, 8.982, 15.687], [5.004, 4.254, 15.15], [2.196, 7.496, 17.896], [9.238, 0.447, 15.362]]}, "structure_after_r2SCAN": {"cell_angstrom": [10.5, 10.5, 29.0], "elements": "O Si O O O O Si O O O Si O O O Si O O Si O Si O Si O O O Si O Si Si O Si Si O O O O Si O O O O O Si O O O O O Si Si Si Si O O O O O O O O Si O O Si Si Si O O Si O Si O O Hf O Hf Hf Hf Hf O Hf O Hf Hf O O Hf O Hf O Hf O Hf O O Hf O O O Hf O Hf O O O O O O O O O O Hf O O O O O O O O O O O Hf Hf Hf O Hf O O Hf O O O O Hf O Hf O Hf O O O Y O O O O O Y Sr Y O Y Y O Y Sr O O O O", "tags": "0101000010011010010001010111010000100011110111101101010110111110100100111122112212211212121122221111122122211221212221111222122111121211122221211111111111111111111", "positions_angstrom": [[2.121, 7.28, 5.178], [6.312, 8.634, 9.893], [10.264, 1.556, 7.913], [6.314, 0.489, 14.829], [2.691, 8.242, 7.668], [8.355, 8.876, 6.733], [4.831, 10.38, 6.062], [0.05, 10.174, 5.953], [7.12, 9.981, 10.445], [6.27, 8.581, 8.301], [0.687, 0.964, 6.69], [2.08, 6.904, 12.313], [1.541, 2.574, 9.825], [10.127, 7.461, 5.55], [0.433, 2.96, 12.838], [0.096, 8.623, 7.965], [5.405, 4.219, 6.328], [4.453, 5.222, 9.937], [1.073, 3.748, 7.518], [0.381, 2.865, 8.673], [3.674, 9.359, 5.484], [9.56, 4.476, 10.728], [3.021, 3.514, 5.655], [9.282, 8.578, 12.442], [0.8, 4.905, 5.194], [7.084, 6.095, 11.163], [7.86, 2.56, 14.925], [7.775, 0.995, 14.362], [0.868, 6.426, 5.762], [5.507, 5.638, 11.114], [1.425, 3.586, 5.943], [3.498, 0.993, 8.285], [4.831, 1.484, 5.588], [4.603, 10.494, 7.654], [5.237, 0.445, 11.975], [6.742, 6.724, 6.571], [9.913, 8.779, 6.503], [4.023, 2.496, 7.887], [3.456, 0.6, 9.82], [3.905, 3.732, 10.324], [3.213, 1.884, 11.954], [7.625, 6.431, 12.641], [6.857, 8.356, 6.815], [3.018, 5.996, 10.02], [0.555, 1.388, 12.66], [9.662, 3.559, 9.399], [7.3, 7.398, 10.257], [1.055, 6.288, 7.381], [1.651, 6.433, 10.863], [8.011, 7.944, 13.104], [1.317, 7.613, 8.271], [5.01, 5.822, 15.088], [0.813, 2.128, 5.54], [9.651, 3.618, 12.088], [2.126, 0.716, 7.432], [2.765, 9.839, 12.067], [1.742, 3.81, 12.182], [6.137, 9.443, 5.819], [7.796, 0.83, 12.716], [1.263, 7.711, 9.889], [3.72, 0.447, 11.42], [0.303, 5.532, 10.669], [3.753, 1.411, 16.095], [5.452, 5.758, 6.942], [6.733, 10.342, 11.982], [3.242, 7.932, 6.15], [4.287, 6.706, 6.335], [4.896, 8.507, 10.604], [4.372, 2.923, 6.344], [5.309, 5.519, 8.548], [2.602, 3.041, 11.016], [8.048, 4.972, 10.56], [7.236, 7.257, 19.173], [9.104, 8.205, 19.367], [2.262, 3.386, 21.446], [4.012, 4.8, 21.932], [2.063, 7.602, 15.635], [9.209, 3.206, 19.362], [4.012, 10.048, 21.945], [5.766, 5.912, 21.652], [5.426, 8.278, 19.39], [9.261, 3.383, 21.45], [0.512, 4.798, 21.932], [2.171, 8.43, 19.34], [5.891, 1.294, 17.809], [2.262, 0.66, 21.649], [4.007, 0.376, 17.835], [4.011, 8.674, 23.417], [9.678, 2.588, 15.977], [7.508, 3.425, 23.405], [9.197, 8.821, 16.061], [3.513, 8.79, 14.687], [9.263, 2.132, 23.034], [2.261, 8.634, 21.462], [4.008, 3.428, 23.403], [0.513, 10.046, 21.945], [0.445, 4.567, 19.757], [2.187, 10.02, 17.818], [3.486, 6.127, 15.567], [0.521, 0.572, 18.195], [4.97, 9.09, 17.525], [7.514, 4.798, 21.935], [0.511, 6.232, 23.463], [7.512, 9.713, 19.803], [4.012, 0.989, 23.462], [5.759, 3.388, 21.448], [5.76, 8.636, 21.462], [9.134, 1.68, 17.774], [9.52, 9.691, 17.972], [0.513, 0.988, 23.464], [0.515, 3.427, 23.403], [0.95, 5.931, 15.571], [2.262, 7.379, 23.041], [4.094, 4.394, 19.824], [7.518, 6.232, 23.466], [9.262, 0.655, 21.654], [5.764, 0.661, 21.652], [0.616, 9.861, 19.879], [7.665, 4.555, 19.699], [3.843, 7.254, 19.556], [0.661, 2.12, 19.366], [9.263, 5.91, 21.648], [9.26, 8.632, 21.461], [4.012, 6.233, 23.461], [5.673, 3.025, 19.304], [7.511, 10.046, 21.947], [5.762, 2.136, 23.033], [5.264, 6.817, 13.853], [2.338, 3.458, 19.352], [7.511, 2.007, 19.644], [9.34, 4.157, 17.346], [2.263, 2.137, 23.031], [4.045, 9.863, 19.797], [2.261, 5.912, 21.647], [9.189, 7.185, 17.381], [3.761, 2.023, 19.031], [7.624, 0.404, 18.249], [7.512, 0.987, 23.467], [9.264, 7.378, 23.041], [0.512, 8.674, 23.417], [5.764, 7.381, 23.043], [0.387, 7.318, 19.525], [7.507, 8.672, 23.419], [6.048, 3.872, 17.561], [3.982, 7.964, 12.532], [6.645, 8.931, 12.84], [0.414, 3.337, 14.434], [6.022, 6.415, 16.219], [7.992, 7.949, 14.728], [7.388, 9.511, 16.783], [5.634, 2.479, 15.834], [0.285, 9.863, 11.317], [2.354, 4.272, 15.428], [0.822, 1.582, 16.411], [5.791, 8.719, 15.45], [0.496, 5.822, 17.826], [2.054, 4.184, 17.513], [7.428, 5.624, 17.699], [2.027, 0.369, 14.561], [0.578, 8.957, 15.378], [4.807, 4.219, 14.825], [2.012, 7.454, 17.552], [9.086, 0.414, 15.132]]}, "run_times": ["melt and quench of 2 cells with the learned potential PET-MAD, 64 runs (163 atoms): 2,223 to 6,086 s each on 4 vCPUs (AMD EPYC, Intel Xeon).", "r²SCAN relaxation, 128 runs (163 atoms): 107 to 1,267 s each on 16 vCPUs (AMD EPYC, Intel Xeon).", "HSE06 single point, 4 runs (163 atoms): 440 to 743 s each on 16 vCPUs (AMD EPYC)."]}